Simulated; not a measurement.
{"formula": "MgCd(AsO4)F", "space_group": "C2/c", "property": "band gap", "method": {"name": "HSE06, without phonons or spin–orbit coupling, but for the values that name the coupling", "program": "dft", "known_error": "In our tests on crystals other than halides to which it gave 4 to 6 eV, HSE06 missed 14 measured band gaps by 0.4 eV on average, nearly always too narrow, and 28 edges of absorption by as much, either way."}, "structure": {"cell": {"a": 6.608, "b": 8.859, "c": 7.118, "beta": 113.64}, "sites": [["Mg", "4a", 0, 0, 0], ["Cd", "4e", 0, 0.3354, 0.25], ["As", "4e", 0, 0.6786, 0.25], ["O", "8f", 0.1197, 0.2133, 0.6261], ["O", "8f", 0.1777, 0.4399, 0.9243], ["F", "4e", 0, 0.0834, 0.25]], "relaxed_in": "r²SCAN", "starting_structure": "a calculated one from the Open Quantum Materials Database"}, "values": {"band_gap_eV": 4.44, "gap_type": "direct", "valence_top_at": "Γ", "conduction_bottom_at": "Γ", "least_direct_gap_eV": 4.44, "band_gap_with_spin_orbit_eV": 4.44}, "ground_state": {"method": "r²SCAN", "program": "dft", "energy_above_hull_meV_per_atom": 0, "band_gap_eV": 3.32, "magnetic_order": "none"}, "notes_on_the_results": {"notes": ["Spin–orbit coupling doesn't change the gap in r²SCAN on this structure, and so is taken not to change HSE06's."]}, "run_times": {"this_property": ["HSE06 single point with band energies (16 atoms, 30 k-points, bands at 6 k-points): 23 s on 16 vCPUs (Intel Xeon).", "r²SCAN+SOC single point with band energies (16 atoms, 48 k-points, with a search for the band edges over many further k-points): 12 s on 16 vCPUs (Intel Xeon).", "Together these used 9.3 vCPU-minutes.", "Of these, the runs added for a study of the band edges with spin–orbit coupling (methods run: r²SCAN+SOC) used 3.2 vCPU-minutes.", "A calculation may also rest on runs that weren't added for it."]}}